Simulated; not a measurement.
{"formula": "Y2IrCu", "space_group": "Fm-3m", "property": "plasma frequency and Fermi velocity", "method": {"name": "r²SCAN", "program": "The DFT code and BoltzTraP2 26.3.1", "known_error": "In our tests on 28 metals, its plasma frequencies missed the measured ones by 13% in the median and were mostly too high, most of all in the magnets Fe and FeSn, at 1.7 and 2.6 times the measured."}, "notes": ["BoltzTraP2 interpolated the bands from 104 irreducible k-points. The sums over the Fermi surface are at 300 K, without spin–orbit coupling. The plasma frequency is Drude's, unscreened. All electrons are taken to have one mean free path λ, which isn't calculated. Correlations that make electrons heavier are left out."], "caution": "The crystal's structure or ground state is in some doubt; see the notes after the results.", "structure": {"cell": {"a": 6.867}, "sites": [["Y", "8c", 0.25, 0.25, 0.25], ["Ir", "4a", 0, 0, 0], ["Cu", "4b", 0.5, 0.5, 0.5]], "relaxed_in": "r²SCAN", "starting_structure": "a calculated one from the Materials Project"}, "values": {"plasma_frequency_eV": 5.0, "rms_fermi_velocity_1e5_m_per_s": 5.84, "resistivity_times_mean_free_path_1e-16_ohm_m2": 11.8}, "ground_state": {"method": "r²SCAN", "program": "dft", "energy_above_hull_meV_per_atom": 31, "magnetic_order": "none"}, "notes_on_the_results": {"notes": ["On their own k-mesh, these sums have 0.57 states per eV and atom at the Fermi level.", "The remaining notes are on the crystal's structure and ground state.", "The crystal lies 31 meV per atom above another structure of this formula, one from Alexandria in space group P2_1/m."]}, "run_times": {"this_property": ["r²SCAN single point with band energies, 3 runs (4 atoms, 8×8×8 k-mesh): from 9 s (bands at 45 k-points) to 17 s (bands at 320 k-points) on 4 vCPUs, summing to 39 s.", "BoltzTraP2, band interpolation and Boltzmann transport, 2 runs (4 atoms, 2 bands): 7 s (104 irreducible k-points) and 8 s (45 irreducible k-points) on 4 vCPUs (AMD EPYC).", "Together these used 3.6 vCPU-minutes."]}}